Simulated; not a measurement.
{"formula": "SrPbGeO5", "space_group": "C2/c", "property": "relaxed structure and formation energy", "method": {"name": "r²SCAN", "program": "dft", "known_error": "On oxides and halides in our tests, it missed measured formation enthalpies by 0.07 eV per atom and volumes by 1% on average. Its competing phases and elements may have used any of our builds. Put on one zero, their energies agreed within 0.13 meV per atom in nine of ten, but about one magnetic run in fifty ended in another state."}, "notes": ["A learned potential took the relaxation's first steps, and DFT finished it. No distortion of lower symmetry was looked for, except any that an order of spins or orbitals brings, so the crystal may be unstable against one.", "The values with spin–orbit coupling rest on a further run, with no atom moved. All the others leave it out. In our tests on four compounds of Pb, formation energies lay 0.12 eV per atom below measured enthalpies on average without the coupling, and 0.03 below with it.", "The hull is built from a list of measured and predicted phases of these elements, in the same method. Most of those were relaxed by a learned potential and then loosely by DFT, which in a few left the potential's cell as it was.", "Without spin–orbit coupling, which lowers free atoms of Tl, Pb, Bi and Po, the cohesive energy is too high.", "A label such as O1 counts that element's sites, in the structure's order.", "The formation energy is relative to fcc Sr (ferromagnetic in r²SCAN, unlike the real metal; the moments lower that metal by about 8 meV per Sr atom), fcc Pb, diamond Ge and O₂ molecules.", "Our list of phases has no other structure of this formula, so none was compared.", "The gap in r²SCAN is typically 20 to 30% too narrow, by our tests."], "values": {"formation_energy_eV_per_atom": -1.952, "energy_above_hull_meV_per_atom": 0, "cohesive_energy_eV_per_atom": 4.79, "band_gap_eV": 1.93, "gap_is_direct": false, "least_direct_gap_eV": 2.1, "density_g_per_cm3": 6.46, "volume_Å3_per_atom": 14.38, "magnetic_order": "none", "formation_energy_with_spin_orbit_eV_per_atom": -1.92, "band_gap_with_spin_orbit_eV": 1.94, "least_direct_gap_with_spin_orbit_eV": 2.12, "dimensions_of_bonding": 3, "is_polar": false, "nearest_neighbours_Å": {"Ge–O": 1.76, "Pb–O": 2.04, "Sr–O": 2.41}, "neighbours": {"Sr": "9 O (7 at 2.41 to 2.84 and 2 at 3.22 Å)", "Pb": "6 O (2 at 2.04 and 4 at 2.24 Å) [PbO₆ octahedron, angles 82 to 98°]", "Ge": "4 O (2 at 1.76 and 2 at 1.77 Å) [GeO₄ tetrahedron, angles 103 to 115°]", "O1": "2 Pb at 2.04 Å (130° apart) and 1 Sr at 2.41 Å", "O2": "1 Ge at 1.76 Å, 1 Pb at 2.24 Å (Ge–O–Pb 124°) and 2 Sr at 2.56 and 2.84 Å", "O3": "1 Ge at 1.77 Å, 1 Pb at 2.24 Å (Ge–O–Pb 136°) and 2 Sr at 2.59 and 3.22 Å"}, "shortest_distances_of_other_pairs_Å": {"Sr–Ge": 3.29, "Pb–Ge": 3.55, "Sr–Pb": 3.61, "Pb–Pb": 3.71}, "lowest_mixture_of_other_formulas": [{"formula": "SrGeO3", "space_group": "P-1", "share_of_atoms": 0.625, "formation_energy_eV_per_atom": -2.521, "structure_is_from": "the Materials Project"}, {"formula": "PbO2", "space_group": "P4_2/mnm", "share_of_atoms": 0.375, "formation_energy_eV_per_atom": -0.964, "structure_is_from": "the Materials Project"}], "energy_above_that_mixture_meV_per_atom": -15}, "structure": {"cell": {"a": 7.026, "b": 9.586, "c": 7.42, "beta": 113}, "sites": [["Sr", "4e", 0, 0.3414, 0.25], ["Pb", "4a", 0, 0, 0], ["Ge", "4e", 0, 0.6846, 0.25], ["O", "4e", 0, 0.0895, 0.25], ["O", "8f", 0.1128, 0.2119, 0.6214], ["O", "8f", 0.1734, 0.4305, 0.9237]], "relaxed_in": "r²SCAN", "before_relaxation": {"source": "a calculated one from the Alexandria database", "space_group": "C2/c", "cell": {"a": 7.124, "b": 9.686, "c": 7.552, "beta": 113.06}, "sites": [["Sr", "4e", 0, 0.341, 0.25], ["Pb", "4a", 0, 0, 0], ["Ge", "4e", 0, 0.6844, 0.25], ["O", "4e", 0, 0.0901, 0.25], ["O", "8f", 0.113, 0.2128, 0.6214], ["O", "8f", 0.1727, 0.4322, 0.9216]]}}, "notes_on_the_results": {"notes": ["Through its 9 O, Sr shares edges with 4 Sr, 4 Pb and 3 Ge, and corners with 2 Pb and 2 Ge. Through its 6 O, Pb shares edges with 4 Sr, and corners with 2 Sr, 2 Pb (Pb–O–Pb 130°) and 4 Ge. Through its 4 O, Ge shares edges with 3 Sr, and corners with 2 Sr and 4 Pb.", "The relaxed crystal is itself among the listed phases, one from Alexandria.", "No moments survive from a start with parallel spins.", "The band gap is indirect, from the zone-boundary point k = (0.5, 0.5, 0) to Γ. The least direct gap lies at Γ. Here k is in the reciprocal axes of the conventional cell."]}, "run_times": {"relaxation_and_ground_state": ["The learned potential PET-MAD, first guess at the structure, which DFT may not use (16 atoms): 13 s on 4 vCPUs (Intel Xeon).", "r²SCAN single point, 3 runs (16 atoms): from 14 s (45 k-points, spin-polarised) to 23 s (180 k-points) on 4 vCPUs (Intel Xeon), summing to 53 s.", "r²SCAN relaxation (16 atoms, 45 k-points, 5 steps): 11 s on 4 vCPUs (AMD EPYC 9R45).", "r²SCAN single point with band energies, 2 runs (16 atoms, 45 k-points): 9 s (bands at 22 k-points) and 18 s (bands at 106 k-points) on 4 vCPUs.", "r²SCAN+SOC single point with band energies (16 atoms, 30 k-points, bands at 12 k-points): 33 s on 4 vCPUs (Intel Xeon 6975P-C).", "Together these used 9.1 vCPU-minutes."]}}